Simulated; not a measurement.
{"formula": "NiIrO4", "space_group": "Cmmm", "property": "altermagnetism and spin splitting", "method": {"name": "r²SCAN+U (U = 2.4 eV on Ni)", "program": "dft", "known_error": "Its classing of a given order agreed with a second analysis for all 137 antiferromagnets in our tests, so it is as sure as the calculated order and structure."}, "notes": ["The values leave out spin–orbit coupling.", "The remaining notes are on the crystal's structure and ground state.", "r²SCAN+U can choose the wrong magnetic order, or give one to a crystal that really has none."], "caution": "The crystal's structure or ground state is in some doubt; see the notes after the results.", "values": {"is_altermagnet": false, "largest_spin_moment_within_a_sphere_μB": 1.6}, "structure": {"cell": {"a": 6.234, "b": 6.464, "c": 3.083}, "sites": [["Ni", "2a", 0, 0, 0], ["Ir", "2c", 0.5, 0, 0.5], ["O", "4h", 0.205, 0, 0.5], ["O", "4i", 0, 0.3095, 0]], "relaxed_in": "r²SCAN+U (U = 2.4 eV on Ni)", "starting_structure": "a calculated one from the Open Quantum Materials Database"}, "ground_state": {"method": "r²SCAN+U", "program": "dft", "energy_above_hull_meV_per_atom": 0, "magnetic_order": "antiferromagnetic"}, "notes_on_the_results": {"notes": ["In the calculated order, spins are parallel out to 3.08 Å, and opposed in all of the Ni–Ni pairs at 4.49 Å and in all at 5.45 Å. The real crystal's pattern can be another.", "It isn't an altermagnet, since a translation takes one spin's atoms to the other's, which makes the two spins' bands the same at every k-point. None of the orders that were searched is one.", "The remaining notes are on the crystal's structure and ground state.", "The crystal's relaxation began in space group P2/m with 6 atoms in the primitive cell, and ended within 0.03 Å of the higher symmetry of space group Cmmm.", "The crystal comes out as a metal with its U, which suits insulators: a U favours moments, and an order of charges or orbitals that would open a gap can be missed.", "Spin–orbit coupling takes the ground state's density of states at the Fermi level from 0.26 to 0.13 per eV per atom."]}}